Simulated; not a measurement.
{"formula": "ZnO", "space_group": "P3m1", "property": "phonon spectrum", "method": {"name": "harmonic phonons by finite displacements in r²SCAN", "program": "The DFT code for the forces and phonopy 4.13 for the interpolation, with our own scripts for the force constants and sums", "known_error": "In our tests of r²SCAN on insulators without moments, the highest optical frequency at Γ, without any longitudinal shift, was typically 1.3% from the measured one (91 crystals) and the entropy at 298 K 1.2% (62), with nine in ten within about 6 and 4%, but one soft polar mode was 30% too low."}, "notes": ["The force constants are from frozen waves at 8 distinct wavevectors, on a superlattice that is at least 12 Å across.", "The LO–TO splitting is from Born charges and ε∞ found by perturbation theory with r²SCAN.", "The optical frequencies at Γ are without the shift of the longitudinal modes.", "The sums over the modes are given whether or not the crystal survives to each temperature, and leave out anharmonicity and thermal expansion.", "An instability between the calculated wavevectors could be missed, as could a weak one to a uniform strain.", "The Debye temperature is that of a Debye spectrum with the same mean frequency, and can lie far from the usual one, which rests on the sound waves.", "The dispersion's lines are in the reciprocal axes of the conventional cell, and run from Γ up to the wave that doubles the primitive cell. A point with * is interpolated, which is least sure for the lowest branches, and can make a real mode imaginary. At ζ = 0 the longitudinal modes have their shift for that direction.", "The remaining notes are on the crystal's structure and ground state.", "The gap of an oxide of Zn, Cd, In or tetravalent Sn in r²SCAN is often half the real one."], "caution": "The crystal's structure or ground state is in some doubt; see the notes after the results.", "structure": {"cell": {"a": 3.225, "c": 13.102}, "sites": [["Zn", "1a", 0, 0, 0], ["Zn", "1a", 0, 0, 0.3995], ["Zn", "1b", "1/3", "2/3", 0.1998], ["Zn", "1b", "1/3", "2/3", 0.5996], ["Zn", "1c", "2/3", "1/3", 0.7998], ["O", "1a", 0, 0, 0.2491], ["O", "1a", 0, 0, 0.8492], ["O", "1b", "1/3", "2/3", 0.0494], ["O", "1b", "1/3", "2/3", 0.4488], ["O", "1c", "2/3", "1/3", 0.649]], "relaxed_in": "r²SCAN", "starting_structure": "a calculated one from the Open Quantum Materials Database"}, "values": {"has_imaginary_modes": false, "highest_frequency_cm-1": 563, "optical_frequencies_at_gamma_cm-1": [57, 57, 57, 57, 84, 84, 86, 86, 156, 156, 249, 250, 385, 393, 393, 406, 406, 407, 407, 425, 425, 427, 427, 550, 552, 559, 560], "highest_longitudinal_frequency_at_gamma_cm-1": 562, "frequencies_at_zone_boundary_cm-1": {"A": [31, 31, 31, 31, 74, 74, 75, 75, 82, 82, 89, 89, 213, 214, 262, 396, 396, 398, 398, 417, 417, 418, 418, 429, 429, 549, 554, 555, 559, 563], "L": [86, 100, 107, 107, 118, 120, 127, 128, 142, 158, 243, 250, 257, 261, 267, 431, 432, 447, 448, 457, 462, 471, 472, 475, 491, 538, 542, 547, 547, 551], "M": [92, 93, 94, 116, 119, 120, 130, 136, 138, 153, 242, 250, 258, 262, 266, 434, 435, 436, 448, 461, 461, 472, 474, 475, 488, 539, 543, 544, 547, 552]}, "dispersion_cm-1": {"(ζ, 0, 0)": {"ζ = 0": [0, 0, 0, 57, 57, 57, 57, 84, 84, 86, 86, 156, 156, 249, 250, 385, 393, 406, 406, 407, 407, 425, 425, 427, 427, 550, 552, 559, 560, 562], "ζ = 1/4": [69, 72, 78, 99, 103, 105, 106, 114, 149, 158, 169, 199, 206, 238, 241, 408, 415, 421, 436, 438, 439, 445, 454, 480, 488, 535, 539, 555, 556, 561], "ζ = 1/2": [92, 93, 94, 116, 119, 120, 130, 136, 138, 153, 242, 250, 258, 262, 266, 434, 435, 436, 448, 461, 461, 472, 474, 475, 488, 539, 543, 544, 547, 552]}, "(ζ, ζ, 0)": {"ζ = 0": [0, 0, 0, 57, 57, 57, 57, 84, 84, 86, 86, 156, 156, 249, 250, 385, 393, 406, 406, 407, 407, 425, 425, 427, 427, 550, 552, 559, 560, 562], "ζ = 1/3*": [111, 111, 116, 126, 126, 151, 160, 166, 166, 176, 239, 239, 244, 251, 251, 450, 450, 451, 458, 459, 487, 501, 507, 507, 519, 524, 524, 528, 532, 532], "ζ = 1/2": [92, 93, 94, 116, 119, 120, 130, 136, 138, 153, 242, 250, 258, 262, 266, 434, 435, 436, 448, 461, 461, 472, 474, 475, 488, 539, 543, 544, 547, 552]}, "(0, 0, ζ)": {"ζ = 0": [0, 0, 0, 57, 57, 57, 57, 84, 84, 86, 86, 156, 156, 249, 250, 393, 393, 406, 406, 407, 407, 425, 425, 427, 427, 550, 552, 556, 559, 562], "ζ = 1/4*": [16, 16, 42, 45, 45, 67, 67, 81, 81, 88, 88, 121, 187, 234, 259, 394, 394, 401, 401, 412, 412, 422, 422, 429, 429, 549, 553, 556, 559, 563], "ζ = 1/2": [31, 31, 31, 31, 74, 74, 75, 75, 82, 82, 89, 89, 213, 214, 262, 396, 396, 398, 398, 417, 417, 418, 418, 429, 429, 549, 554, 555, 559, 563]}}, "density_of_states": {"bin_width_cm-1": 40, "percent_of_modes": [0, 3, 15, 14, 4, 5, 9, 0, 0, 0, 11, 16, 6, 16, 1]}, "mean_frequency_cm-1": 319, "mean_frequency_by_element_cm-1": {"Zn": 185, "O": 452}, "debye_temperature_of_the_mean_frequency_K": 611, "widest_gap_cm-1": 118, "branch_groups": [{"branches": 15, "range_cm-1": [0, 267], "kinetic_energy_percent": {"Zn": 91}}, {"branches": 15, "range_cm-1": [385, 563], "kinetic_energy_percent": {"O": 91}}], "zero_point_energy_meV_per_atom": 59.2, "vibrational_free_energy_meV_per_atom": {"50 K": 59, "100 K": 57, "200 K": 46, "298 K": 27, "600 K": -68, "1000 K": -251}, "vibrational_entropy_J_per_K_mol_atoms": {"50 K": 1.8, "100 K": 6.2, "200 K": 14.8, "298 K": 22.1, "600 K": 37.5, "1000 K": 49.7}, "isochoric_heat_capacity_J_per_K_mol_atoms": {"50 K": 4.0, "100 K": 9.1, "200 K": 16.1, "298 K": 19.9, "600 K": 23.5, "1000 K": 24.4}, "isochoric_specific_heat_at_298_K_J_per_g_K": 0.489, "mean_on_site_force_constant_N_per_m": {"Zn": 176, "O": 205}, "rms_displacement_along_one_axis_at_298_K_Å": {"Zn": 0.089, "O": 0.086}, "rms_displacement_along_one_axis_at_0_K_Å": {"Zn": 0.043, "O": 0.054}, "rms_displacement_by_axis_at_298_K_Å": {"Zn": {"c": 0.09, "perpendicular to c": 0.088}, "O": {"c": 0.087, "perpendicular to c": 0.085}}}, "measured": ["Measured on ZnO (P63mc): Debye temperature 415 K.", "Measured on ZnO (P63mc): Debye temperature 440 K (calorimetric, adiabatic calorimetry below 20 K).", "Measured on ZnO (P63mc): Debye temperature 416 K.", "Measured on ZnO (hexagonal, P63mc): heat capacity 40.2 J/(mol K) (single crystal).", "Measured on ZnO (zincite, P63mc): heat capacity 40.25 J/(mol K) (298 K).", "Measured on ZnO (P63mc): highest zone-centre phonon 551.7 cm⁻¹ (single crystal, 10 K, inelastic neutron scattering).", "Measured on ZnO (P63mc): highest zone-centre phonon 552 cm⁻¹ (the silent B1 mode, at 10 K, by inelastic neutron scattering, on a single crystal).", "Measured on ZnO (P63mc): standard entropy 43.64 J/(mol K) (single crystal, 298.15 K, calorimetry).", "Measured on ZnO (zincite, P63mc): standard entropy 43.64 J/(mol K) (298 K).", "Measured on ZnO (hexagonal, P63mc): zone-centre LO phonon 72 meV (300 K).", "Measured on ZnO (wurtzite, P63mc): zone-centre LO phonon 574 cm⁻¹ (A1 (E parallel to c)).", "Measured on ZnO (wurtzite, P63mc): zone-centre LO phonon 583 cm⁻¹ (E1 (E perpendicular to c))."], "ground_state": {"method": "r²SCAN", "program": "dft", "energy_above_hull_meV_per_atom": 6, "magnetic_order": "none"}, "notes_on_the_results": {"notes": ["The zone's boundary is listed only where a wave doubles the cell. The softest mode there has 81% of its kinetic energy on Zn and 19% on O, and moves the atoms mostly perpendicular to c.", "The remaining notes are on the crystal's structure and ground state.", "The crystal lies 6 meV per atom above another structure of this formula, a measured one (COD 2300450) in space group P6_3mc."]}, "run_times": {"this_property": ["r²SCAN single point (10 atoms, 288 k-points): 18 s on 4 vCPUs (Intel Xeon).", "r²SCAN single point, 140 runs: from 5 s (10 atoms, 288 k-points) to 79 s (40 atoms, 72 k-points) on 16 vCPUs, summing to 62 min.", "r²SCAN DFPT permittivity and Born charges with their ground state (10 atoms, 225 k-points, 441-point k-mesh for the density and further k-points of its own for the field's response): 39 s on 16 vCPUs (AMD EPYC).", "phonopy, phonon spectrum and thermal properties from given force constants (10 atoms): 4 s on 4 vCPUs (AMD EPYC).", "phonopy, phonon density of states from given force constants (10 atoms): 3 s on 4 vCPUs (AMD EPYC).", "phonopy, phonon dispersion from given force constants (10 atoms): 2 s on 4 vCPUs (AMD EPYC).", "Together these used 17 vCPU-hours."]}}